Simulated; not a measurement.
{"formula": "AgInSiS4", "space_group": "I-4", "property": "Raman spectrum", "method": {"name": "harmonic modes at Γ, from force constants, Born charges and Raman tensors by perturbation theory in r²SCAN, with Placzek's formula for a powder's areas at 532 nm and 300 K, off resonance", "program": "The DFT code, with our own scripts for the modes, their symmetries and their areas", "known_error": "In our tests on 40 insulators, half of 110 measured Raman lines were met within 1.4%, and nine in ten within 7%; the line of largest area was the one that is measured strongest in 8 of 10 crystals (whose spectra we took from memory), and no efficiency was set against a measured one."}, "notes": ["Strongest means of largest area. Widths aren't calculated, and a narrow line may stand taller.", "Only a few kinds of bond are examined in naming a mode's motion, so it may also stretch others.", "Stability away from Γ wasn't calculated.", "The remaining notes are on the crystal's structure and ground state.", "r²SCAN puts Cu's and Ag's filled d levels too high, so such a compound's gap is typically 0.6 to 1.1 eV too narrow, and can close."], "caution": "Some of these results are doubtful; see the notes after them.", "values": {"lines_allowed_by_symmetry": 13, "strongest_line_cm-1": 278, "strongest_line_percent_of_area": 58, "strongest_line_efficiency_1e-9_per_cm_per_sr": 2400, "total_efficiency_1e-9_per_cm_per_sr": 4200, "lines": [{"frequency_cm-1": 53, "symmetry": "E", "area_percent_of_strongest": 17, "kinetic_energy_and_motion": "Ag 48%, S 38%"}, {"frequency_cm-1": 62, "symmetry": "B", "area_percent_of_strongest": 3, "kinetic_energy_and_motion": "Ag 59%, In 34%"}, {"frequency_cm-1": 115, "symmetry": "E", "area_percent_of_strongest": 20, "kinetic_energy_and_motion": "S 40%, In 36%"}, {"frequency_cm-1": 169, "symmetry": "B", "area_percent_of_strongest": 8, "kinetic_energy_and_motion": "S 63%, In 24%"}, {"frequency_cm-1": 189, "symmetry": "A", "area_percent_of_strongest": 3, "kinetic_energy_and_motion": "S 100%; bends SiS₄ groups"}, {"frequency_cm-1": 208, "symmetry": "E", "area_percent_of_strongest": 8, "kinetic_energy_and_motion": "S 69%; stretches Ag–S"}, {"frequency_cm-1": 229, "symmetry": "B", "area_percent_of_strongest": 1, "kinetic_energy_and_motion": "S 64%, Si 32%; bends SiS₄ groups"}, {"frequency_cm-1": 278, "symmetry": "A", "area_percent_of_strongest": 100, "kinetic_energy_and_motion": "S 100%; turns SiS₄ groups"}, {"frequency_cm-1": 327, "symmetry": "E", "area_percent_of_strongest": 3, "kinetic_energy_and_motion": "S 83%; bends SiS₄ groups"}, {"frequency_cm-1": 335, "symmetry": "B", "area_percent_of_strongest": 5, "kinetic_energy_and_motion": "S 91%; bends SiS₄ groups"}, {"frequency_cm-1": 397, "symmetry": "A", "area_percent_of_strongest": 2, "kinetic_energy_and_motion": "S 100%; stretches Si–S symmetrically"}, {"frequency_cm-1": 459, "symmetry": "B", "area_percent_of_strongest": "<1", "kinetic_energy_and_motion": "Si 58%, S 42%; stretches Si–S antisymmetrically"}, {"frequency_cm-1": 525, "symmetry": "E", "area_percent_of_strongest": "<1", "kinetic_energy_and_motion": "Si 64%, S 36%; stretches Si–S antisymmetrically"}], "optical_modes_by_where_symmetry_allows_them": {"Raman": "3A", "Raman and infrared": "5B + 5E"}, "mean_electronic_permittivity": 5.41}, "structure": {"cell": {"a": 5.912, "c": 9.697}, "sites": [["Ag", "2a", 0, 0, 0], ["In", "2b", 0, 0, 0.5], ["Si", "2c", 0, 0.5, 0.25], ["S", "8g", 0.2177, 0.2729, 0.3575]], "relaxed_in": "r²SCAN", "starting_structure": "a calculated one, made by putting other elements into a structure from the Materials Project or the Crystallography Open Database and relaxing it with the learned potential PET-OMat"}, "ground_state": {"method": "r²SCAN", "program": "dft", "energy_above_hull_meV_per_atom": 2, "magnetic_order": "none"}, "notes_on_the_results": {"notes": ["In the vibration at 278 cm⁻¹, with the largest move of an atom taken as 0.1 Å, the first-order changes of length include +0.02 Å for Si–S (2.13 Å long), +0.08 Å for In–S (2.48 Å long) and −0.08 Å for Ag–S (2.55 Å long).", "With a least direct gap of only 2.58 eV in r²SCAN, the Raman strengths are rough, and in our test a gap of 1.2 eV gave ZnO the wrong strongest line. They grow fast as a gap narrows, so any error in the gap shows in them, and a laser of 2.33 eV that is near the real gap, or above it, gives other strengths, by resonance.", "Polar modes are given at their transverse frequencies, with only the Raman area that is scattered within about 15 cm⁻¹ of those. Their longitudinal and oblique waves scatter at other frequencies, up to 552 cm⁻¹, and are left out of the lines, the total and the shares."]}, "run_times": {"this_property": ["r²SCAN DFPT Γ-point phonons, permittivity and Born charges with their ground state (7 atoms, 5×5×5 k-mesh, further k-points of its own for the field's response): 62 s on 4 vCPUs (Intel Xeon 6975P-C).", "r²SCAN DFPT Raman tensors and χ⁽²⁾ with their ground state (7 atoms, 4×4×4 k-mesh, 6×6×6 k-mesh for the density and further k-points of its own for the field's response): 33 s on 16 vCPUs (AMD EPYC).", "Together these used 13 vCPU-minutes."]}}